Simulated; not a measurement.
{"formula": "ZnIn2Te4", "space_group": "I-4", "property": "barrier to an atom's migration", "of": {"atom": "Te", "mechanism": "interstitial", "path": "the easiest that leads in all three directions"}, "method": {"name": "r²SCAN+rVV10 in a supercell, on paths from nudged elastic bands in the learned potential PET-MAD", "program": "The DFT code, with UPET 0.3.1 and ASE 3.30 for the paths", "known_error": "For insulators' own interstitials we have compared only four barriers with measurements, and plain r²SCAN was 0.2 to 0.4 eV too low for F in three fluorites, and 0.06 for Ag in AgBr."}, "notes": ["The barrier is the least energy, above the lowest form of one isolated interstitial, at which the hops that were found join into one network in three directions. The energy to make the interstitial, its binding to other defects, and zero-point motion are left out.", "The supercell has 56 atoms and repeats every 12.3 Å, with the crystal's lattice held. The supercell is neutral, but its interstitial may pass charge to the crystal's bands, and a real one may be charged.", "The potential's own figures and the hops' lengths come from structures that the learned potential PET-MAD relaxed and DFT didn't. The potential was trained on r²SCAN.", "The limiting hop is that of DFT's path, and needn't be the one that sets the potential's own barrier.", "The search follows a limited number of forms and hops, and can miss a lower path.", "Fixed settings of the search for hops, unless a run says otherwise: BFGS relaxes the defect's forms to 0.015 eV/Å or for 150 steps, whichever comes first. Each hop is first relaxed halfway along, in up to 5 of the roomiest ways past the atoms in between. Only hops that may bear on a barrier, and a few more, get a band, by one of those ways. Another way gets one only if its middle lies below that band's top, so a lower way can be missed. A band starts with 5 to 9 images between its ends, and has springs of 1 eV/Å² and the improved tangent. FIRE moves it to 0.3 eV/Å or for 25 steps, and then, with its top image climbing and looser limits for the others, to 0.04 eV/Å or for 80 steps. A band that passes a resting place is split there. A top image that hasn't settled is then moved on its own, by BFGS. A hop is given up if its ends relax to other places, if over 0.12 eV/Å is left on its top image, or if an atom jumps over 2.2 Å between images. In a larger cell BFGS relaxes each form and saddle to 0.01 eV/Å or for 110 steps, with a saddle kept from moving along its unstable mode, or along its band if none is found. It counts as lost there if its fastest atom's distance to one of its 4 nearest neighbours changes by over 0.3 Å. Any band still running 120 minutes into the search is stopped, and so is any relaxation at 180 minutes.", "Fixed settings of the denser bands in PET-MAD: up to 12 hops that still have no saddle, and may decide the easiest path or the barrier that was asked for, get such bands from two starts, and keep the lower. Those have 7 to 35 images between their ends, whatever number the run has set, and springs of 5 eV/Å². FIRE moves them whole for up to 250 steps, and only then do their top images climb, by BFGS. They are given up 220 minutes into the search, and in this potential the search's other two limits on time are 180 minutes longer than usual.", "Fixed settings of DFT's correction of a hop: it takes up to 10 quasi-Newton steps, which start from the potential's force constants and move no atom over 0.2 Å. They end once the next is predicted to change the energy by under 0.02 eV, or 0.06 after the last that is allowed, and that change is added. A saddle whose first forces reach 0.15 eV/Å (rms) is also tested by a step off it, if any step is left.", "The values leave out spin–orbit coupling.", "The remaining notes are on the crystal's structure and ground state.", "The gap in r²SCAN+rVV10 is typically 20 to 30% too narrow, by our tests.", "With spin–orbit coupling a gap in r²SCAN+rVV10 is usually too narrow, so it needn't be nearer the real one than the gap without."], "caution": "Some of these results are doubtful; see the notes after them.", "structure": {"cell": {"a": 6.157, "c": 12.335}, "sites": [["Zn", "2a", 0, 0, 0], ["In", "2b", 0, 0, 0.5], ["In", "2c", 0, 0.5, 0.25], ["Te", "8g", 0.2134, 0.2648, 0.8676]], "relaxed_in": "r²SCAN+rVV10", "starting_structure": "a calculated one from the Materials Project"}, "values": {"barrier_in_all_three_directions_eV": 0.67, "hops_calculated_in_DFT": [{"between": "form A and form A", "length_Å": 0.82, "direction": "in the ab plane", "saddle_above_the_lowest_form_eV": 0.07}, {"between": "form C and form B", "length_Å": 1.14, "saddle_above_the_lowest_form_eV": 0.3}, {"between": "form D and form B", "length_Å": 1.15, "saddle_above_the_lowest_form_eV": 0.38}, {"between": "form A and form D", "atoms_move_by_Å": [1.23, 1.15], "saddle_above_the_lowest_form_eV": 0.44}, {"between": "form D and form D", "atoms_move_by_Å": [2.57, 1.71, 1.71], "saddle_above_the_lowest_form_eV": 0.48}, {"between": "form A and form C", "atoms_move_by_Å": [1.78, 1.14], "saddle_above_the_lowest_form_eV": 0.63}, {"between": "form D and form B", "atoms_move_by_Å": [2.29, 1.15], "saddle_above_the_lowest_form_eV": 0.67}, {"between": "form D and form C", "length_Å": 2.05, "saddle_above_the_lowest_form_eV": 0.67}, {"between": "form C and form B", "atoms_move_in_step": false, "atoms_move_by_Å": [2.82, 1.14], "saddle_above_the_lowest_form_eV": 0.68}, {"between": "form B and form B", "length_Å": 2.41, "saddle_above_the_lowest_form_eV": 0.68}, {"between": "form A and form C", "atoms_move_by_Å": [3.3, 1.72], "saddle_above_the_lowest_form_eV": 0.69}, {"between": "form A and form A", "length_Å": 3.8, "saddle_above_the_lowest_form_eV": 0.72}, {"between": "form B and form B", "length_Å": 3.39, "direction": "in the ab plane", "saddle_above_the_lowest_form_eV": 0.73}, {"between": "form D and form C", "atoms_move_by_Å": [3.1, 1.15, 1.14], "saddle_above_the_lowest_form_eV": 0.74}, {"between": "form A and form D", "atoms_move_in_step": false, "atoms_move_by_Å": [2.76, 2.06, 1.15], "saddle_above_the_lowest_form_eV": 0.74}, {"between": "form A and form B", "atoms_move_by_Å": [2.09, 2.06], "saddle_above_the_lowest_form_eV": 0.74}, {"between": "form A and form C", "atoms_move_by_Å": [2.33, 1.72], "saddle_above_the_lowest_form_eV": 0.74}], "energy_above_the_lowest_form_eV": {"form A": 0.0, "form D": 0.25, "form C": 0.29, "form B": 0.3}, "neighbours_of_the_atom_that_moves_farthest": {"at_the_limiting_saddle": "1 Zn at 2.65 Å, 1 In at 2.78 Å and 1 Te at 2.64 Å", "nearest_other_atom_there": "Te at 3.58 Å", "nearest_Zn_there_had_they_not_moved": "2.06 Å"}, "by_the_learned_potential_alone": {"barrier_in_all_three_directions_without_size_correction_eV": 0.38, "energies_along_the_limiting_hop_without_size_correction_eV": [0.07, 0.18, 0.39, 0.22, 0.11, 0.05, 0.02], "limiting_hop_bows_by_Å": 0.7}}, "ground_state": {"method": "r²SCAN+rVV10", "program": "dft", "energy_above_hull_meV_per_atom": 0, "magnetic_order": "none"}, "notes_on_the_results": {"notes": ["As the potential relaxes it in this supercell, without DFT, the interstitial can rest in several forms. Form A is at (0.03, 0.56, 0.10), with 1 In at 2.69 Å, 2 Zn at 3.16 to 3.64 Å and 1 Te at 2.76 Å. Form B, which is 0.02 eV higher, is at (0.27, 0.02, 0.01), with 1 Zn at 2.49 Å, 3 In at 3.32 to 3.62 Å and 2 Te at 2.87 to 2.96 Å. Form C, which is 0.03 eV higher, is a pair of Te atoms 2.76 Å apart, in place of one on a site of Te. Form D, which is 0.05 eV higher, is a pair of Te atoms 2.81 Å apart, in place of one on a site of Te.", "The barrier isn't corrected for the strain between the defect and its periodic copies, which is often worth 0.1 eV. The potential's correction, from a cell of 280 atoms (23.1 Å), wasn't applied, since the potential misses r²SCAN+rVV10's energy for a form or saddle here by over 0.2 eV. The potential's own barrier is about the same in both cells, at 0.38 and 0.39 eV.", "The interstitial and the saddle were both started with a spin, and ended with none.", "On the potential's interstitial and saddle, r²SCAN+rVV10 found forces of 0.09 eV/Å (rms). Relaxing them in r²SCAN+rVV10 moved atoms by up to 0.12 Å. That took 1 step for the interstitial and 1 step for the saddle.", "Of 40 candidate hops, the potential has a finished band for 29. The search dropped 8 of the 40 beforehand, for lying over about 5 eV halfway or for sliding to another resting place. With no correction for the cell's size, it has the limiting hop's top at 0.39 eV. The lowest hop that this calculation left to the potential is one from form C to form B, in which 2 atoms move together, by 2.63 and 1.14 Å, with its top at 0.87 eV. Those with no finished band include one from form C to form B, in which 2 atoms move, by 3.54 and 1.14 Å, whose roughly relaxed middle lies at 0.52 eV.", "The easiest path, which crosses the crystal in the ab plane, takes 0.48 eV, by a calculation that rests partly on structures which only the potential relaxed.", "For such a defect a potential can be much farther from DFT than for a simple ion in a salt. To the potential this lattice is squeezed, with a mean pressure of 0.6 GPa, which can shift its own values.", "In the supercell the potential has 0.37 eV for the saddle that limits its own easiest path, and on the same structures, with no atom moved, a second potential, PET-OMat, has 0.34 eV."]}, "run_times": {"this_property": ["The learned potential PET-MAD, relaxations and nudged elastic bands for an interstitial's hops, then single points of the smaller cell in PET-OMat (57 atoms, at least 29 paths, minima and saddles relaxed again with 281 atoms): 2.2 h on 16 vCPUs (AMD EPYC).", "The learned potential PET-MAD, finite-difference Hessian to precondition DFT's steps, 21 runs (57 atoms): 35 to 55 s each on 4 vCPUs (AMD EPYC), summing to 15 min.", "r²SCAN+rVV10 single point, 42 runs (57 atoms, 1 k-point, spin-polarised): 23 to 35 s each on 16 vCPUs (AMD EPYC), summing to 19 min.", "Together these used 42 vCPU-hours."]}}